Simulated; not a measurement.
{"film": "amorphous In–Zn oxide (In:Zn = 1:1)", "defect": "an oxygen vacancy", "method": "Plane-wave PAW DFT in VASP 6.6.1, with the potentials In_d, Ga_d_GW, Zn, O and H, at 450 eV, in a periodic amorphous cell of about 72 metal atoms, made self-consistent at the one k-point (¼, ¼, ¼). Each run begins with a rough one in PBEsol, which in a charged cell gives a BRMIX warning, as it starts from neutral atoms. Every run is a single point at a structure that r²SCAN relaxed in our DFT code, in a cell that a learned potential had quenched. A defect's structure is a minimum from a search about one site. It needn't be the lowest there, nor its charge the stable one. The cell has one defect for about 100 O, and a uniform background cancels any charge. Its O are matched to the perfect film's by the least movement, which also names any vacant site, and a distance from the defect is from the nearest of that site and its H. r²SCAN and LAK are meta-GGAs, and HSE06 is a screened hybrid. A quadrupole coupling, as NMR sees it, is C_Q = eQV_zz/h, where V_zz is the largest principal value in size of the electric field gradient at the nucleus, with the atoms at rest and no spin. η is that tensor's asymmetry, from 0 to 1, and near 1 the sign of C_Q means little. Q is 2.85783 for ²H, −25.58 for ¹⁷O, 772 for ¹¹⁵In, 107 for ⁷¹Ga and 122 for ⁶⁷Zn, in mb (Pyykkö, Mol. Phys. 116, 1328, 2018), the last good to 8%. The cores are frozen, so their polarisation is left out. The atoms described are any H, any hydroxyl's O, the nearest metal to any H on metal and, where electrons are trapped, the nearby metal or pair of metals whose spheres gain most s electrons in r²SCAN. Beside an H, those must also match the metals that hold the electrons in our DFT code. If that leaves no O or no metal, the most changed one is added, which is that within 4 Å whose 1s level the defect moves most, up or down. In, Ga and Zn count as bonded to O within 2.65, 2.35 and 2.5 Å, and to H within 2.45, 2.2 and 2.25, and H to O within 1.3.", "film's_making": "The film is modelled by 7 cubic, periodic and stoichiometric cells of 162 atoms, with no surface and no hydrogen of their own. A learned potential cooled each from a melt, at 10 K/ps from 1,900 to 700 K, at no pressure. 5 more of this film's cells were dropped for beginning to crystallise. r²SCAN relaxed the cells to zero pressure, though a cube keeps a shear stress of about 1 GPa, and aged them: it put a vacancy (neutral, and +2) or a proton at each O, or a hydride beside each metal atom, relaxed, undid that and relaxed again, and kept any form that was over 0.04 eV lower with no O–O or metal–metal bond. A wider search can still find lower ones. A sputtered or ALD film isn't made so, and its structure may differ.", "known_errors": "Against PySCF's r²SCAN with all electrons in 11 small molecules, the gradients at In, Ga and Zn were on average 10 to 12% too small with the usual potentials, and 2 to 4% with semicore ones, which free the next s and p shells. With either they were about 4% too small at O, and 3% too large at H. In four cells of amorphous InGaZnO₄, semicore potentials raised In's by 10%, Ga's by 9% and Zn's by 4%. No value here is corrected for that. In five defects' cells with the usual potentials, a cutoff of 600 eV or four k-points moved an element's in r²SCAN by under 1% on average. No larger cell was tried, and no second code has repeated a film.", "lab_check": "Against seven measured couplings of Zn, Ga and O in crystalline oxides and hydroxides, r²SCAN's median miss was 20%, which misses our bar of 15%, LAK's 20% and HSE06's 18%. r²SCAN's were 20 to 26% too small at three Ga, 43% at the one Zn, and up to 17% too large at three O. With semicore potentials, which we tried afterwards, its median miss was 18%. We found none at In or H, or in a film.", "series": "Quadrupole couplings: oxygen vacancies in amorphous In–Zn oxide (In:Zn = 1:1)", "cell": {"name": "cell 1, site 87", "atoms_with_no_defect": "In36 Zn36 O90", "side_Å": 12.82, "film's_density_g/cm³": 6.32}, "charge": "+2", "metals_about_the_vacant_site_in_the_perfect_film": "In2Zn", "atoms_within_4_Å_of_the_defect_or_described_below,_by_their_numbers_in_this_cell,_xyz_in_Å": "the vacant site: 0.00 0.00 0.00; In 8: -1.70 -0.59 -0.92; In 25: 1.14 -1.45 1.00; O 127: -0.85 -1.90 0.55; O 80: -0.33 -1.05 -2.43; Zn 69: -0.82 2.64 0.10; O 149: -1.80 1.69 -1.31; O 108: 1.17 2.70 0.01; O 93: -1.18 2.01 1.86; O 125: 2.79 -0.17 1.22; O 144: 0.71 -0.58 2.96; Zn 67: 2.78 1.63 0.45; O 102: 2.31 -2.38 -0.61; O 104: -3.41 0.15 0.24; Zn 63: 0.85 0.17 -3.35; O 84: 2.43 0.87 -2.50; Zn 46: -3.05 1.29 1.73; In 3: -0.71 0.88 3.70; O 141: -2.90 -2.20 -1.64", "nuclei": [{"nucleus": "¹⁷O of atom 104", "is": "the most changed O within 4 Å", "neighbours_(and_how_many_O_each_metal_has)": "Zn at 1.91 Å (4 O), Zn at 1.93 Å (3 O), In at 2.19 Å (5 O), In at 2.41 Å (6 O)", "from_the_defect_Å": 3.43, "in_the_perfect_film": "Zn at 1.92 Å (4 O), Zn at 2.09 Å (4 O), In at 2.25 Å (6 O), In at 2.36 Å (6 O)", "moved_from_there_Å": 0.1, "in_the_perfect_film_in_r²SCAN": {"C_Q_MHz": 2.74, "η": 0.89}, "C_Q_MHz": {"r²SCAN": 2.77, "LAK": 2.62, "HSE06": 2.86}, "η": {"r²SCAN": 0.31, "LAK": 0.34, "HSE06": 0.31}}, {"nucleus": "⁶⁷Zn of atom 69", "is": "the most changed metal within 4 Å", "neighbours": "O at 1.90, 1.97, 1.99 and 2.20 Å; nearest metal Zn at 2.91 Å", "from_the_defect_Å": 2.77, "in_the_perfect_film": "O at 1.91, 1.93, 1.97 and 2.03 Å; nearest metal In at 3.02 Å", "moved_from_there_Å": 0.88, "in_the_perfect_film_in_r²SCAN": {"C_Q_MHz": 11.3, "η": 0.42}, "C_Q_MHz": {"r²SCAN": 19.4, "LAK": 19.7, "HSE06": 19.8}, "η": {"r²SCAN": 0.54, "LAK": 0.54, "HSE06": 0.55}}], "other_atoms_within_4_Å": {"columns": "the atom (and its neighbours), its distance from the defect in Å, C_Q in MHz in the perfect film in r²SCAN, the same here in r²SCAN, LAK and HSE06, and η here in r²SCAN", "rows": ["In 8 (5 O, was 6 O) 2.02 320 -170 -169 -181 0.71", "In 25 (5 O) 2.10 -258 210 207 222 0.92", "O 127 (In3, was In2Zn2) 2.15 -2.93 6.15 5.75 6.48 0.38", "O 80 (In2Zn) 2.67 3.99 4.88 4.48 5.19 0.86", "O 149 (In3Zn) 2.80 3.98 4.02 3.83 4.21 0.73", "O 108 (Zn4) 2.94 1.97 2.74 2.54 2.85 0.76", "O 93 (In2Zn2) 2.98 -1.16 -2.15 -2.02 -2.27 0.09", "O 125 (In3Zn) 3.05 1.48 -2.28 -2.30 -2.32 0.94", "O 144 (In4) 3.10 -0.88 -0.92 -0.80 -1.01 0.07", "Zn 67 (4 O) 3.26 22.4 17.6 18.0 -18.3 0.98", "O 102 (In2Zn2) 3.37 -1.87 2.60 2.47 -2.70 0.96", "Zn 63 (4 O) 3.46 24.8 27.8 28.4 28.4 0.58", "O 84 (Zn3) 3.59 4.51 3.94 3.77 4.00 0.61", "Zn 46 (4 O) 3.73 -19.9 -17.5 -17.9 -18.4 0.47", "In 3 (6 O) 3.87 -159 -151 -148 -159 0.75", "O 141 (In2Zn) 3.99 5.13 5.01 4.76 5.21 0.53"]}, "run_times": ["r²SCAN ground state, with core levels and field gradients, in VASP, 2 runs (161 to 162 atoms): 546 to 633 s each on 16 vCPUs (Intel Xeon).", "LAK ground state, with core levels and field gradients, in VASP (161 atoms): 831 s on 16 vCPUs (AMD EPYC).", "HSE06 ground state, with core levels and field gradients, in VASP (161 atoms): 2,693 s on 16 vCPUs (AMD EPYC)."]}